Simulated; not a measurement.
{"formula": "BaSrMg2Bi4", "space_group": "I4mm", "property": "plasma frequency and Fermi velocity", "method": {"name": "r²SCAN+rVV10", "program": "The DFT code and BoltzTraP2 26.3.1", "known_error": "In our tests on 28 metals, its plasma frequencies missed the measured ones by 13% in the median and were mostly too high, most of all in the magnets Fe and FeSn, at 1.7 and 2.6 times the measured."}, "caution": "Some of these results are doubtful; see the notes after them.", "values": {"plasma_frequency_eV": null, "rms_fermi_velocity_1e5_m_per_s": null, "resistivity_times_mean_free_path_1e-16_ohm_m2": null}, "structure": {"cell": {"a": 4.634, "c": 24.392}, "sites": [["Ba", "2a", 0, 0, 0], ["Sr", "2a", 0, 0, 0.2231], ["Mg", "4b", 0, 0.5, 0.3586], ["Bi", "2a", 0, 0, 0.4334], ["Bi", "2a", 0, 0, 0.7825], ["Bi", "4b", 0, 0.5, 0.1152]], "relaxed_in": "r²SCAN+rVV10", "starting_structure": "a calculated one from the Open Quantum Materials Database"}, "ground_state": {"method": "r²SCAN+rVV10", "program": "dft", "energy_above_hull_meV_per_atom": 12, "magnetic_order": "none"}, "notes_on_the_results": {"notes": ["The sums over the Fermi surface are at 300 K, without spin–orbit coupling. The plasma frequency is Drude's, unscreened. All electrons are taken to have one mean free path λ, which isn't calculated. Correlations that make electrons heavier are left out. The figures below failed a check, so they are only a guide, and aren't given as values.", "The plasma frequency is 4.13 eV in the ab plane and 0.44 along c, with a root mean square of 3.38. The root-mean-square velocity is 7.56 × 10⁵ m/s. On their own k-mesh, these sums have 0.25 states per eV and atom at the Fermi level.", "The resistivity times λ is 36.0 × 10⁻¹⁶ Ω m² in the ab plane and 450 along c, with a harmonic mean of 52.0.", "These figures aren't settled: between the two densest k-meshes that were used, the lowest, the middle and the highest plasma frequency differ by 0.15, 0.49 and 0.49 eV, and their root mean square by 12%.", "These figures fail our check of the slopes at some points, where the interpolated ones are about 9% too shallow.", "The remaining notes are on the crystal's structure and ground state.", "The ground state's bands, in r²SCAN+rVV10, touch or overlap only slightly, and that functional can close a real gap."]}, "run_times": {"this_property": ["r²SCAN+rVV10 single point with band energies (8 atoms, 243 k-points, bands at 40 k-points): 20 s on 4 vCPUs (AMD EPYC).", "r²SCAN+rVV10 single point with band energies, 17 runs (8 atoms, 243 k-points): from 10 s (bands at 87 k-points) to 88 s (bands at 2,352 k-points) on 16 vCPUs (AMD EPYC), summing to 13 min.", "BoltzTraP2, band interpolation and Boltzmann transport, 5 runs (8 atoms, 4 bands): from 5 s (218 irreducible k-points) to 18 s (1,380 irreducible k-points) on 4 vCPUs (AMD EPYC), summing to 48 s.", "BoltzTraP2, band interpolation and Boltzmann transport, 2 runs (8 atoms, 4 bands): 60 s (3,675 irreducible k-points) and 13 min (11,760 irreducible k-points) on 32 vCPUs (AMD EPYC).", "Together these used 11 vCPU-hours."]}}